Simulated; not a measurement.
{"title": "A matched pair for the selective deposition of Ru: Ru(tmm)(CO)₃, with pyrrole as the inhibitor, on Cu(111) and on SiO₂", "precursor": "Ru(tmm)(CO)₃ [tricarbonyl(trimethylenemethane)ruthenium]", "inhibitor": "pyrrole", "co-reactant": "H₂ [hydrogen]", "series": ["Selective deposition: each precursor, after pyrrole, on two surfaces. The first is bare Cu(111), and the second is amorphous SiO₂ with 4.1 OH per nm²"], "method": "Plane-wave PAW DFT, on periodic slabs. Learned potentials quenched any glass and proposed the poses and paths, and r²SCAN+rVV10 refined the lowest, so it gives the structures, bond lengths and charges. The other functionals' energies are single points on those structures, with hybrids only where the slab has a gap. A lower pose or path may exist, and only a few sorts of first reaction were searched. On a layer those were up to three sorts at what is left of the surface, and one attack on the inhibitor.", "known_errors": "Such calculations failed our test of whether they predict a measured selectivity. A kinetic rule, which we fixed beforehand, turned their energies into a call of growth on one surface, on the other, or with no selectivity. It was right for 22 of 50 published cases (44%), where always saying “no selectivity” is right for 25. Of the 25 selective cases it got 6 and had 3 backwards, and it called 9 of the other 25 selective. Where all the functionals agreed it was right for 19 of 38. On 24 further cases it got 11, as does that same guess. This tests the slabs, the energies and that rule together, and says nothing of any one energy's accuracy. The simpler comparisons of rates that are given here weren't tested themselves, and neither they nor the methods' agreement should be read as a forecast of whether or where a film grows. Each surface is one small, ideal patch, which is taken to stay as it is. A rate is that of the most reactive site that was found, however scarce, so a face with few such sites can seem as reactive as one with many. Steps, grain boundaries, dirt, later reactions, the precursor's decomposition in the gas and the growth of nuclei are left out, so a ratio of first steps' rates isn't a film's selectivity. This method's transition states missed our check against measurements: r²SCAN+rVV10 put 18 of 19, mostly of small molecules on silicon and metals, lower against the gas than experiments do, and was off by 0.38 eV on average (76% of their mean size, or 3.7 decades in a rate at 250 °C), and rev-vdW-DF2 by 0.30 eV (59%). A second check judged r²SCAN+rVV10's mean errors by pass marks that we fixed beforehand. Its measurements are mostly of small molecules, and its desorptions mostly of weakly bound ones, near 200 K. The 55 free-energy barriers to desorption from metals were 22% off, mostly too high, which passes, but is no better than guessing one value for all (rev-vdW-DF2 was 30% off, mostly too low, and misses). Without Au and Ag r²SCAN+rVV10's error is 32%, which would miss. The 31 on bare oxides and graphite were 18% off, which passes (rev-vdW-DF2 was 29% off, and misses). The 20 prefactors of desorption were 1.5 decades off, mostly too high, which only just passes, but is no better than guessing one value for all. The 16 free-energy barriers to a first reaction on metals were 26% off, mostly too low, which misses (rev-vdW-DF2 was 26% off, mostly too low, and misses). The 14 free-energy barriers to a layer's decomposition on metals were 51% off, mostly too high, which misses, and is no better than guessing one value for all (rev-vdW-DF2 was 50% off, and misses). The worst was four times too high, in a perfect layer that left its fragments no free site, and 3 more layers gave no value. The 10 chances that a precursor reacts at a collision were 4.2 decades off, too high in 8, which misses, and is no better than guessing one value for all (rev-vdW-DF2 was 4.0 decades off, too high in 8, and misses). About half of those references are our estimates from the dose that saturates a face, whereas the calculation is for its best site. The 12 chances that H₂ or CH₄ reacts at a collision with a metal were 1.6 decades off, too high in 12, which passes (rev-vdW-DF2 was 1.0 decades off, too high in 10, and passes). The 43 full layers' densities were 27% off, which misses. On metals the outcome was right for 42 of 43 molecules that react on heating, and 18 of 27 that leave whole, which misses. Another 5 of its slowest cases hadn't ended. No rate was checked for a precursor of Mo, Ru or Hf, on a native oxide, or for any precursor on a layer. The SiO₂ slab isn't in its lowest form. The values here count from the slab as it was prepared, unless they say otherwise.", "definitions": "Energies are electronic ones, in eV, with no zero-point term. A binding energy, a top and a reaction energy count from the surface and the molecule apart, and are negative where they lie lower. A reaction's top is its highest saddle, or what stands in for one, and its products may lie higher still. Its barrier is that top above the whole molecule's bound state, as it's given. No barrier was searched between that state and the gas or a path's start, so the desorption barrier is taken as the binding's size. A reaction's values are those of the site where its path was followed, and its product may lie lower at another. A table of the fastest reaction's rates takes each method's own fastest at each temperature. But on a layer each reaction's way in from the gas was followed too, and gives the top where it's the harder step. A layer's loss counts from the intact layer, with any co-reactant apart. It's that of one of the better-held molecules, so a weaker one may go sooner, and the last ones later. A method that has no value for it is given r²SCAN+rVV10's in the fates. Those and the uptakes are a freshly dosed layer's, before any co-reactant. A star marks what is bound to the surface, and ·H a molecule or ligand that has taken up a hydrogen.", "rates": {"about": "Rates are by transition-state theory, from each named method's energies on r²SCAN+rVV10's structures, with a value for each temperature. The spread is the range of the methods' logarithms. rev-vdW-DF2 and optB88-vdW are close kin, so their agreement shows little. Gases are ideal, with their translation, rigid rotation, symmetry number and spin. Calculated vibrations are r²SCAN+rVV10's harmonic ones, of the whole molecule and of the surface's light atoms that it engages. A small imaginary one counts as real, and any under 50 cm⁻¹ is raised to that. Estimated vibrations come from a rule of ours, which turns a gas's rigid motions into soft vibrations and is fitted to calculated ones, so their prefactors are only typical ones. On 919 calculated states, most of them outside that fit, it misses the free energy's thermal part by 12% on average (about 13-fold in a rate at 280 °C), and by far more with bulky ligands, so it's shifted to match a like calculated state where there is one. For a bulky precursor that is bonded or reacting on an insulator's layer, that shift instead comes from fits of ours to how tightly its structure is held, made on about 4,000 calculated states. With each face left out in turn, they miss those states' thermal part by 5% on average (about threefold in a rate at 250 °C). They're less sure in the most crowded states, and at a top that is no saddle. On a conductor's layer the same fits are used, and are less sure, since they were made on insulators. They're corrected there by half of their mean miss on the clean face, for that precursor or else for others. Every site is taken to cover 0.2 nm², to match the calculated one, to ignore its neighbours and to trap each molecule that strikes it while it's empty. Desorption follows from that by detailed balance. “At once” marks a constant over kT/h, about 10¹³ s⁻¹, where this theory fails and no spread is given. A reaction's rate is how fast an unreacted site is converted for good, if that were its only reaction. A product can fall back until its by-product leaves, or until a further step uses it up, which is assumed to take a second. Only the time that a site spends unreacted is counted, unless a reaction's note says otherwise, so a rate can exceed that step's. A layer's group that leaves as a molecule counts as lost only once it's in the gas. An H atom that splits off an arriving molecule on a metal is assumed not to return. The rate includes the wait for a molecule, so it can't exceed the collisions, and methods that all reach that limit may still differ on the barrier. Tunnelling, other conformers and a weakly bound molecule's free gliding are left out, so the spread isn't the whole error. These are single steps on an ideal face, and not rates of growth.", "celsius": [150, 250, 350], "pressures_Pa": {"precursor": 10, "inhibitor": 100, "co-reactant": 100}}, "surfaces": {"Cu(111)": {"is": "bare Cu(111)", "work_function_eV": {"r²SCAN+rVV10": 4.93}}, "SiO₂": {"is": "amorphous SiO₂ with 4.1 OH per nm²", "note": "This is one patch of 1.5 nm² of one glass, whose sites differ from each other and from other patches'. It has strained small rings, and hollows about 5 Å deep.", "its_form_here": "These are the values of another form of the surface, 0.02 eV below the prepared one in r²SCAN+rVV10, to which it relaxed once a molecule was taken off.", "slab's_band_edges_from_the_vacuum_eV": {"r²SCAN+rVV10": {"highest_filled": -7.92, "lowest_empty": -1.73}, "HSE06-D3(BJ)": {"highest_filled": -8.86, "lowest_empty": -1.55}}}}, "precursor_on_the_clean_surfaces": {"Cu(111)": {"cell": "0.88 nm², 64 atoms before the gas, 4×4 k-points and 540 eV", "doubts": ["Some of these results are doubtful; see the notes after them."], "whole_molecule": {"held_by": "3 bonds between its C and the face's Cu and 3 bonds between its Ru and the face's Cu", "shortest_distances_Å": {"its C to the face's Cu": 1.97, "its Ru to the face's Cu": 2.8}, "its_most_stretched_bond": "Ru–C, by 7%", "bader_charge_of_the_bound_molecule_e": -0.49, "binding_energy_eV": {"r²SCAN+rVV10": -0.74, "rev-vdW-DF2": -0.19, "optB88-vdW": -0.2, "spread": "0.55 eV (74%)"}, "vibrations": "calculated", "desorption": {"log10_prefactor_per_second_at_250_C": 18.4, "log10_rate_constant_per_second": {"r²SCAN+rVV10": [10.4, 11.9, 12.9], "rev-vdW-DF2": ["at once", "at once", "at once"], "optB88-vdW": ["at once", "at once", "at once"]}}}, "fastest_reaction_by_r²SCAN+rVV10_at_250_C": {"equation": "Ru(tmm)(CO)₃ → Ru(tmm)(CO)₂* + CO*", "doubts": ["Its top is the highest structure on the lowest way through all that DFT's search calculated, and may be no true saddle.", "Some of these results are doubtful; see the notes after them."], "sort": "scission of its Ru–CO bond", "lengths_at_its_top_Å": {"Ru–C, parting": 2.1}, "bader_charge_of_the_gas's_atoms_at_its_end_e": -0.65, "reaction_energy_eV": {"r²SCAN+rVV10": -1.67, "rev-vdW-DF2": -1.08, "optB88-vdW": -1.12, "spread": "0.59 eV (35%)"}, "vibrations": "calculated", "log10_prefactor_per_second_at_250_C": 13.4, "notes_on_the_results": {"doubts": ["An approximate top stands in for its transition state, so its rate is rough. By r²SCAN+rVV10 at 250 °C its product mostly falls back, so its rate rests on the assumed further step, and would be higher if that is quicker, as when its parts move apart on the metal or one of them desorbs."]}}, "other_reactions": [{"equation": "Ru(tmm)(CO)₃ → Ru(CO)₃* + tmm*", "doubts": ["Some of these results are doubtful; see the notes after them."], "r²SCAN+rVV10": {"reaction_energy_eV": -1.66}, "notes_on_the_results": {"doubts": ["At 250 °C its product mostly falls back.", "One of its bonds parts where no saddle was located, so its saddle is that of another stage.", "Its saddle is very loose, or another motion's.", "On its path the molecule comes near its periodic image, so the values include that contact."]}}, {"equation": "Ru(tmm)(CO)₃ → C₇H₅O₃Ru* + H*, by C–H scission", "r²SCAN+rVV10": {"reaction_energy_eV": -0.54}}], "notes_on_the_results": {"doubts": ["The lowest pose, at -1.38 eV in r²SCAN+rVV10, has one of the molecule's own bonds open. It isn't taken as the bound molecule, as a reaction's path opens such a bond on its way. That can be easy, and a molecule that settles in that pose is held more firmly, and may face higher barriers, than is given."]}}, "SiO₂": {"cell": "1.45 nm², 101 atoms before the gas, 1×1 k-points and 540 eV", "whole_molecule": {"held_by": "1 hydrogen bond between its O and the face's H", "shortest_distances_Å": {"its O to the face's H": 2.04}, "bader_charge_of_the_bound_molecule_e": 0.04, "binding_energy_eV": {"r²SCAN+rVV10": -0.86, "rev-vdW-DF2": -0.73, "optB88-vdW": -1.06, "HSE06-D3(BJ)": -0.93, "ωB97M-V": -0.89, "spread": "0.33 eV (38%)"}, "vibrations": "calculated", "desorption": {"log10_prefactor_per_second_at_250_C": 17.6, "log10_rate_constant_per_second": {"r²SCAN+rVV10": [8.8, 10.5, 11.6], "rev-vdW-DF2": [10.3, 11.7, 12.7], "optB88-vdW": [6.3, 8.5, 9.9], "HSE06-D3(BJ)": [7.9, 9.8, 11.0], "ωB97M-V": [8.4, 10.2, 11.4], "spread": [4.0, 3.2, 2.8]}}}, "fastest_reaction_by_r²SCAN+rVV10_at_250_C": {"equation": "O–H* + Ru(tmm)(CO)₃ → O–Ru(CO)₃(tmm·H)*", "doubts": ["Some of these results are doubtful; see the notes after them."], "sort": "addition of the face's O–H to its tmm ligand and its Ru", "lengths_at_its_top_Å": {"O–H, parting": 1.51, "H–C, forming": 1.3, "Ru–O, forming": 3.41}, "bader_charge_of_the_gas's_atoms_at_its_end_e": 0.73, "reaction_energy_eV": {"r²SCAN+rVV10": -1.23, "rev-vdW-DF2": -1.05, "optB88-vdW": -1.39, "HSE06-D3(BJ)": -1.19, "ωB97M-V": -1.33, "spread": "0.34 eV (28%)"}, "vibrations": "calculated", "log10_prefactor_per_second_at_250_C": 12.0, "notes_on_the_results": {"doubts": ["By r²SCAN+rVV10 at 250 °C its product mostly falls back, so its rate rests on the assumed further step, and would be higher if that is quicker.", "Its reaction energy is that of a lower form of the product, to which no way was calculated."]}}, "other_reactions": [{"equation": "Ru(tmm)(CO)₃ → Ru(tmm)(CO)₂* + CO", "doubts": ["Some of these results are doubtful; see the notes after them."], "r²SCAN+rVV10": {"reaction_energy_with_the_by_product_in_the_gas_eV": 0.93}, "notes_on_the_results": {"doubts": ["Its saddle is very loose, or another motion's."]}}]}}, "inhibitor_on_the_clean_surfaces": {"Cu(111)": {"cell": "0.88 nm², 64 atoms before the gas, 4×4 k-points and 510 eV", "whole_molecule": {"held_by": "no bond or hydrogen bond, going by distances", "shortest_distances_Å": {"its C to the face's Cu": 2.63}, "bader_charge_of_the_bound_molecule_e": 0.1, "binding_energy_eV": {"r²SCAN+rVV10": -0.9, "rev-vdW-DF2": -0.64, "optB88-vdW": -0.7, "spread": "0.26 eV (29%)"}, "vibrations": "calculated", "desorption": {"log10_prefactor_per_second_at_250_C": 15.9, "log10_rate_constant_per_second": {"r²SCAN+rVV10": [6.4, 8.3, 9.5], "rev-vdW-DF2": [9.5, 10.7, 11.5], "optB88-vdW": [8.7, 10.1, 11.1], "spread": [3.1, 2.4, 2.0]}}}, "fastest_reaction_by_r²SCAN+rVV10_at_250_C": {"equation": "pyrrole → NC₄H₄* + H*, by N–H scission", "doubts": ["Some of these results are doubtful; see the notes after them."], "sort": "scission of its N–H bond", "lengths_at_its_top_Å": {"N–H, parting": 1.52}, "bader_charge_of_the_gas's_atoms_at_its_end_e": -0.76, "reaction_energy_eV": {"r²SCAN+rVV10": -0.85, "rev-vdW-DF2": -0.31, "optB88-vdW": -0.29, "spread": "0.56 eV (66%)"}, "vibrations": "calculated", "log10_prefactor_per_second_at_250_C": 12.6, "notes_on_the_results": {"doubts": ["By r²SCAN+rVV10 at 250 °C its H could return within a second, so its rate holds only if that H is carried off.", "Its reaction energy is that of a lower form of the product, to which no way was calculated."]}}, "other_reactions": [{"equation": "pyrrole → C₄H₄N* + H*, by C–H scission", "doubts": ["Some of these results are doubtful; see the notes after them."], "r²SCAN+rVV10": {"reaction_energy_eV": -0.45}, "notes_on_the_results": {"doubts": ["Its reaction energy is that of a lower form of the product, to which no way was calculated."]}}]}, "SiO₂": {"cell": "1.45 nm², 101 atoms before the gas, 1×1 k-points and 540 eV", "whole_molecule": {"held_by": "1 hydrogen bond between its H and the face's O", "shortest_distances_Å": {"its H to the face's O": 1.99}, "bader_charge_of_the_bound_molecule_e": 0.05, "binding_energy_eV": {"r²SCAN+rVV10": -0.9, "rev-vdW-DF2": -0.86, "optB88-vdW": -1.03, "HSE06-D3(BJ)": -0.96, "ωB97M-V": -0.9, "spread": "0.17 eV (19%)"}, "vibrations": "calculated", "desorption": {"log10_prefactor_per_second_at_250_C": 16.2, "log10_rate_constant_per_second": {"r²SCAN+rVV10": [6.8, 8.6, 9.8], "rev-vdW-DF2": [7.3, 9.0, 10.1], "optB88-vdW": [5.2, 7.4, 8.8], "HSE06-D3(BJ)": [6.1, 8.0, 9.3], "ωB97M-V": [6.9, 8.7, 9.9], "spread": [2.1, 1.6, 1.3]}}}, "fastest_reaction_by_r²SCAN+rVV10_at_250_C": {"equation": "OH* + pyrrole → NC₄H₄* + H₂O", "doubts": ["Its top is the highest structure on the lowest way through all that DFT's search calculated, and may be no true saddle.", "Some of these results are doubtful; see the notes after them."], "sort": "condensation of its N–H with the face's O–H group", "lengths_at_its_top_Å": {"N–H, parting": 1.44, "Si–O, parting": 1.74, "H–O, forming": 1.1, "Si–N, forming": 2.23}, "vibrations": "calculated", "log10_prefactor_per_second_at_250_C": 11.6, "notes_on_the_results": {"doubts": ["An approximate top stands in for its transition state, so its rate is rough."]}}, "other_reactions": [{"equation": "pyrrole → NC₄H₄* + H*, by N–H scission, opening one of the face's Si–O bonds", "r²SCAN+rVV10": {"reaction_energy_eV": -0.05}}]}}, "inhibitor_layers": {"Cu(111)": {"form": "a layer of C₄H₄N from pyrrole, held by N–Cu and C–Cu bonds (pyrrole → C₄H₄N* + ½ H₂)", "molecules_in_the_cell": 6, "molecules_per_nm2": 4.0, "height_Å": 3.9, "bonds_to_the_face": {"C–Cu": {"for_each_molecule": 1.2, "mean_Å": 2.24}, "N–Cu": {"for_each_molecule": 1.2, "mean_Å": 2.02}}, "share_of_the_face_hidden_from_above": 0.91, "widest_opening_from_above_Å": 2.5, "widest_opening_with_one_missing_Å": 2.8, "energy_of_adding_the_first_eV": {"r²SCAN+rVV10": -0.52, "rev-vdW-DF2": -0.14, "optB88-vdW": -0.16, "spread": "0.38 eV (73%)"}, "loss_by_H₂": {"equation": "C₄H₄N* + H₂ → pyrrole + H*", "doubts": ["Some of these results are doubtful; see the notes after them."], "reaction_energy_with_the_by_product_in_the_gas_eV": {"r²SCAN+rVV10": 0.36, "rev-vdW-DF2": 0.19, "optB88-vdW": 0.34, "spread": "0.17 eV (47%)"}, "the_same_with_the_product_settled_to_a_lower_form_which_the_rates_do_not_use_eV": {"r²SCAN+rVV10": 0.12, "rev-vdW-DF2": 0.02, "optB88-vdW": 0.2, "spread": "0.18 eV (150%)"}, "vibrations": "calculated", "log10_rate_per_molecule_per_second": {"r²SCAN+rVV10": [-5.1, -3.4, -2.3], "rev-vdW-DF2": [-6.1, -4.2, -2.9], "optB88-vdW": [-6.7, -4.7, -3.4], "spread": [1.6, 1.3, 1.1]}, "notes_on_the_results": {"doubts": ["The layer is crowded, in that its weakest molecule gains 0.3 eV less than a lone one in r²SCAN+rVV10. Any one molecule's loss can relieve that, so a fast loss may only thin the layer."]}}, "notes_on_the_results": {"doubts": ["At 200 °C, with the inhibitor at 100 Pa and what it gives off at 0.1 Pa, this layer's free energy is about 0.5 eV a cell above that of a layer of 3 molecules, by r²SCAN+rVV10 and a lone molecule's thermal terms. So it would fill only with more of the inhibitor, or less of that gas."]}}, "SiO₂": {"form": "a layer of C₄H₄N from pyrrole, held by N–Si bonds, in place of some of the face's OH (pyrrole + OH* → C₄H₄N* + H₂O)", "molecules_in_the_cell": 4, "molecules_per_nm2": 2.8, "height_Å": 2.8, "bonds_to_the_face": {"N–Si": {"for_each_molecule": 1.0, "mean_Å": 1.72}}, "share_of_the_face_hidden_from_above": 0.57, "widest_opening_from_above_Å": 4.4, "widest_opening_with_one_missing_Å": 6.9, "face's_protons_left_in_the_cell": {"O–H": 2}, "energy_of_adding_the_first_eV": {"r²SCAN+rVV10": 0.33, "rev-vdW-DF2": 0.31, "HSE06-D3(BJ)": 0.24, "ωB97M-V": 0.29}, "notes_on_the_results": {"doubts": ["By r²SCAN+rVV10 this form wouldn't be taken up in 100 s at 100 Pa and then stay for a second, between 100 and 300 °C, so the layer may not form.", "At 200 °C, with the inhibitor at 100 Pa and what it gives off at 0.1 Pa, this layer's free energy is about 1.1 eV a cell above that of the clean face, by r²SCAN+rVV10 and a lone molecule's thermal terms. So it would fill only with more of the inhibitor, or less of that gas."]}}}, "precursor_on_a_full_layer": {"SiO₂": "It wasn't calculated, since this layer isn't shown to stay at any of these temperatures, by any of the methods."}, "precursor_on_a_layer_with_one_molecule_missing": {"SiO₂": "It wasn't calculated, since this layer isn't shown to stay at any of these temperatures, by any of the methods."}, "run_times": {"about": "Measured hours of all the calculations that this pair draws on, most of which other records share. A card is a GPU.", "programs": ["dft", "dft", "PET-MAD-S 1.6.0", "dft-python", "simple-dftd3 1.7"], "r²SCAN+rVV10": {"core_hours": 1528.5, "card_hours": 0.31}, "rev-vdW-DF2": {"core_hours": 212.66}, "optB88-vdW": {"core_hours": 201.59}, "HSE06-D3(BJ)": {"core_hours": 10.73, "card_hours": 0.1}, "ωB97M-V": {"core_hours": 18.32, "card_hours": 0.21}, "searches, and other runs": {"core_hours": 868.56, "card_hours": 0.33}}}